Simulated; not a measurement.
{"formula": "InCrTeO6", "space_group": "P-31c", "property": "magnetic ordering temperature, exchange couplings and magnons", "method": {"name": "r²SCAN+U (U = 1 eV on Cr) fit to collinear orders' energies, with a classical Monte Carlo", "program": "The DFT code and UppASD 6.0.2", "known_error": "On oxides and fluorides with a U it was mostly too low, and came within a quarter of the measured ordering temperature for 7 of 9 in our first test but only 1 of 11 in a second, where it gave 0.1 to 2 times the measured one, and it was far too high for a ferromagnetic iodide."}, "notes": ["These values belong to the calculated collinear order, which may well not be the real one, and another order would have others.", "The couplings are from the energies of collinear orders, with the relaxed crystal held. 11 runs were made, in cells of up to 36 atoms. The k-meshes have 24 to 48 points.", "The model leaves out anisotropy, which can hold a collinear order against a small gain.", "The Curie–Weiss temperature is much rougher than an ordering temperature, and can have the wrong sign where couplings compete.", "A coupling's neighbours are the number of such pairs that an atom of its first site has, on average.", "With the same couplings, quantum spins S would have mean-field and Curie–Weiss temperatures (S + 1)/S times as large as these classical ones.", "With a U the couplings and magnons may still be too strong. Classical spins order too low, which can hide that in the temperature.", "The values leave out spin–orbit coupling.", "The remaining notes are on the crystal's structure and ground state.", "In our tests on oxides, the gap in r²SCAN with a U missed measured ones by 0.5 eV on average, and was about as often too wide as too narrow.", "r²SCAN+U can choose the wrong magnetic order, or give one to a crystal that really has none."], "caution": "Some of these results are doubtful; see the notes after them.", "values": {"neel_temperature_K": null, "mean_field_temperature_K": null, "curie_weiss_temperature_K": -33, "model_keeps_the_order": false, "magnon_bandwidth_meV": null, "mean_spins_with_what_they_induce_μB": {"Cr": 3.0}, "chief_couplings": [{"pair": "Cr–Cr", "distance_Å": 5.1, "neighbours": 6, "spins": "67% opposed", "J_meV": -1.39}, {"pair": "Cr–Cr", "distance_Å": 5.44, "neighbours": 6, "spins": "33% opposed", "J_meV": -0.01}, {"pair": "Cr–Cr", "distance_Å": 7.46, "neighbours": 6, "spins": "opposed", "J_meV": -0.01}]}, "structure": {"cell": {"a": 5.097, "c": 9.161}, "sites": [["In", "2b", 0, 0, 0], ["Cr", "2c", "1/3", "2/3", 0.25], ["Te", "2d", "2/3", "1/3", 0.25], ["O", "12i", 0.0077, 0.3594, 0.6351]], "relaxed_in": "r²SCAN+U (U = 1 eV on Cr)", "starting_structure": "a calculated one from the Open Quantum Materials Database"}, "ground_state": {"method": "r²SCAN+U", "program": "dft", "energy_above_hull_meV_per_atom": 13, "magnetic_order": "antiferromagnetic"}, "notes_on_the_results": {"notes": ["They are fitted to E = −Σ J e·e over pairs of unit vectors, so a positive J favours parallel spins. There are 4 couplings, out to 9.2 Å, which take in those of longer bonds. Of the couplings, 1 is too small to tell from none, and taken as none. The fit has no separate term for 3 bonds within that reach. The fit misses the energies by 0.00 meV per spin, where those energies span 5.6 meV per spin.", "All of one atom's couplings add up to: Cr +2.80 meV. In such a sum each counts as positive where it favours this order. In the model, parallel spins lie 5.6 meV per spin above this order, with the structure held.", "Cooled in UppASD, the model ends in a spiral or canted state, 0.68 meV per spin below this order. That gain is 32.7% of the cooled state's energy. In that state the Cr–Cr pairs at 5.10 Å that are parallel in this order have a mean cosine of −0.50, and the Cr–Cr pairs at 5.10 Å that are opposed in this order have a mean cosine of −0.50.", "In a classical Monte Carlo (UppASD) the cooled state orders at 4.0 K, against 16 K in mean field. Since that state isn't the collinear order that was calculated, neither of its temperatures is given as a value. In two directions or three the order has next to no stiffness against a slow twist, since its couplings are weak there, or cancel. The Monte Carlo's figure then rests on what little holds the order together, and on the shape of the sample that was simulated, so it isn't given as a value. Whether and where the real crystal orders would also depend on quantum fluctuations and on the anisotropy, which is left out."]}, "run_times": {"this_property": ["r²SCAN+U single point, 9 runs (36 atoms, spin-polarised): from 11 s (24 k-points) to 24 s (48 k-points) on 16 vCPUs (AMD EPYC), summing to 2.2 min.", "r²SCAN+U single point, 2 runs (18 atoms, 48 k-points, spin-polarised): 21 to 29 s each on 4 vCPUs (AMD EPYC).", "UppASD, classical Heisenberg Monte Carlo temperature scan with the model's ground state (4 spins and 36 couplings per cell, supercells of some thousands of spins): 1.7 min on 16 vCPUs (AMD EPYC).", "Together these used 67 vCPU-minutes."]}}